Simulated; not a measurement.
{"formula": "Hf9InSn2", "space_group": "P4/mmm", "property": "relaxed structure and formation energy", "method": {"name": "r²SCAN", "program": "dft", "known_error": "On alloys and other crystals with few anions or none in our tests, it missed measured formation enthalpies by 0.05 eV per atom and volumes by 1.5% on average. Its competing phases and elements may have used any of our builds. Put on one zero, their energies agreed within 0.13 meV per atom in nine of ten, but about one magnetic run in fifty ended in another state."}, "notes": ["A learned potential took the relaxation's first steps, and DFT finished it. No distortion of lower symmetry was looked for, except any that an order of spins or orbitals brings, so the crystal may be unstable against one.", "The values with spin–orbit coupling rest on a further run, with no atom moved. All the others leave it out.", "The hull is built from a list of measured and predicted phases of these elements, in the same method. Most of those were relaxed by a learned potential and then loosely by DFT, which in a few left the potential's cell as it was.", "In our tests the cohesive energies of 22 transition metals missed by 0.4 eV per atom on average, and a compound carries its elements' errors in proportion.", "The states at the Fermi level are averaged over about 0.1 eV.", "A label such as Hf1 counts that element's sites, in the structure's order.", "The formation energy is relative to hcp Hf, tetragonal In and grey Sn.", "Our list of phases has no other structure of this formula, so none was compared.", "r²SCAN puts grey tin, the reference for Sn, about 0.1 eV per atom too far below white tin, the metal (against the real difference in Mehl et al., arXiv:2010.07168). So a metal's formation energy can be about 0.1 eV too high for each Sn atom, as our fit to measured intermetallics also finds, with a wide scatter. That changes its energy above the hull only where elemental Sn is a competing phase."], "values": {"formation_energy_eV_per_atom": -0.238, "energy_above_hull_meV_per_atom": 17, "cohesive_energy_eV_per_atom": 5.75, "band_gap_eV": 0.0, "states_at_fermi_level_per_eV_per_atom": 0.58, "unenhanced_sommerfeld_coefficient_mJ_per_K2_per_mol_of_atoms": 1.36, "density_g_per_cm3": 12.59, "volume_Å3_per_atom": 21.52, "magnetic_order": "none", "formation_energy_with_spin_orbit_eV_per_atom": -0.237, "band_gap_with_spin_orbit_eV": 0.0, "states_at_fermi_level_with_spin_orbit_per_eV_per_atom": 0.61, "dimensions_of_bonding": 3, "is_polar": false, "nearest_neighbours_Å": {"Hf–Sn": 3.11, "Hf–Hf": 3.12, "Hf–In": 3.12}, "neighbours": {"Hf1": "4 In at 3.12 Å and 8 Hf at 3.12 Å [cuboctahedron]", "Hf2": "4 Sn at 3.11 Å and 8 Hf (4 at 3.12 and 4 at 3.13 Å) [cuboctahedron]", "Hf3": "8 Hf (4 at 3.12 and 4 at 3.13 Å) and 4 Sn at 3.12 Å [cuboctahedron]", "Hf4": "8 Hf at 3.12 Å, 2 In at 3.12 Å and 2 Sn at 3.13 Å [cuboctahedron]", "In": "12 Hf at 3.12 Å [cuboctahedron]", "Sn": "12 Hf (4 at 3.11, 4 at 3.12 and 4 at 3.13 Å) [cuboctahedron]"}, "lowest_mixture_of_other_formulas": [{"formula": "Hf5Sn3", "space_group": "P6_3/mcm", "share_of_atoms": 0.444, "formation_energy_eV_per_atom": -0.433, "structure_is_from": "the Materials Project"}, {"formula": "Hf3In", "space_group": "I4/mmm", "share_of_atoms": 0.333, "formation_energy_eV_per_atom": -0.185, "structure_is_by_analogy": true}, {"formula": "Hf", "share_of_atoms": 0.222}], "energy_above_that_mixture_meV_per_atom": 17}, "structure": {"cell": {"a": 4.412, "c": 13.267}, "sites": [["Hf", "1a", 0, 0, 0], ["Hf", "2e", 0, 0.5, 0.5], ["Hf", "2g", 0, 0, 0.3325], ["Hf", "4i", 0, 0.5, 0.1667], ["In", "1c", 0.5, 0.5, 0], ["Sn", "2h", 0.5, 0.5, 0.3345]], "relaxed_in": "r²SCAN", "before_relaxation": {"source": "a calculated one from the Alexandria database", "space_group": "P4/mmm", "cell": {"a": 4.421, "c": 13.325}, "sites": [["Hf", "1a", 0, 0, 0], ["Hf", "2e", 0, 0.5, 0.5], ["Hf", "2g", 0, 0, 0.3322], ["Hf", "4i", 0, 0.5, 0.1664], ["In", "1c", 0.5, 0.5, 0], ["Sn", "2h", 0.5, 0.5, 0.3345]]}}, "notes_on_the_results": {"notes": ["No lower state came from starting with parallel or opposed spins."]}, "run_times": {"relaxation_and_ground_state": ["The learned potential PET-MAD, first guess at the structure, which DFT may not use (12 atoms): 16 s on 4 vCPUs (AMD EPYC).", "r²SCAN single point, 14 runs (12 atoms): from 10 s (32 k-points, spin-polarised) to 63 s (128 k-points, spin-polarised, light settings) on 4 vCPUs, summing to 7.7 min.", "r²SCAN relaxation (12 atoms, 144 k-points, 5 steps): 10 s on 16 vCPUs (AMD EPYC).", "r²SCAN single point with band energies (12 atoms, 243 k-points, bands at 111 k-points): 41 s on 16 vCPUs (AMD EPYC).", "r²SCAN single point with density of states (12 atoms, 147 k-points, 1,176-point k-mesh for the density of states): 11 s on 16 vCPUs (AMD EPYC).", "r²SCAN+SOC single point with density of states (12 atoms, 147 k-points, 1,176-point k-mesh for the density of states): 44 s on 16 vCPUs (AMD EPYC).", "Together these used 60 vCPU-minutes."]}}